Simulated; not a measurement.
{"material": "Immm CsS(011) on Fd-3m Ge(110)", "family": "junctions of semiconductors and insulators", "design": {"substrate": "Ge", "film": "CsS", "fit": 1}, "method": "One abrupt interface between two stoichiometric slabs in vacuum, at 0 K, with the film strained to the substrate. Indices are on the axes of each space group's standard setting. Each crystal was relaxed beforehand in r²SCAN+rVV10 in VASP. The learned potential PET-MAD ranked its faces and endings, and with D3 chose the arrangement, and but for magnetic metals and some other magnets set the film's thinning and inner displacements and each slab's far face, which DFT holds as they are. r²SCAN+rVV10 in our DFT code (PAW, 480 eV, dipole correction) relaxed up to 6 Å on each side of the interface, and the same atoms of each slab alone, for up to three pairs of endings. The values are those of the pair with the highest work of separation less the cost of its two cuts, which is the potential's less what the bare slabs gain in DFT. Band edges are those of the unstrained bulk crystals in HSE06, plus any spin–orbit shift from r²SCAN in VASP, lined up by the atoms' potentials in each slab's middle, and followed to the interface along any field there.", "check_against_measurements": {"summary": "The valence offsets were compared with published measurements on 103 pairs, whatever face was measured, and the conduction offsets on 40, many of them derived from measured gaps. They were 0.91 and 0.93 eV off (root mean square). Half of the valence offsets were within 0.38 eV, but 19 missed by over 1 eV, and the worst by 3.9 eV. Sorted afterwards, those with a face that is said to be made neutral by a partly filled plane, or with a warning of a field, did no better than predicting no change, and those with a gap of over 6 eV were about 1.2 eV off. The work and the dipole are unchecked. About a fifth of the library was added after this comparison: most of its magnets, ordered alloys and semimetals, every crystal of over 24 atoms, and those with Pr, Nd or a noble gas.", "properties": {"valence offset": {"bar": "missed, with a mean error in a change of 0.92 eV, against a bar of 0.35 and 1.76 for predicting no change", "least_change_taken_as_resolved": "0.95 eV"}, "conduction offset": {"bar": "missed, with a mean error in a change of 0.70 eV, against a bar of 0.35 and 1.42 for predicting no change", "least_change_taken_as_resolved": "0.95 eV"}}}, "known_limit": "Our DFT code often warns that a k-mesh, which is shifted off Γ, lacks the crystal's symmetry. For 107 bulk crystals with that warning, the HSE06 gaps were within 0.1 eV of VASP's. Its effect on the slabs is untested.", "warnings": ["Nothing tests how far the two crystals would react in time, or whether this interface could be grown. Other faces, endings or oxygen contents can give very different values."], "caution": "Some of these results are doubtful; see the notes after them.", "substrate": {"formula": "Ge", "space_group": "Fd-3m", "lattice_lengths_A": [5.658, 5.658, 5.658], "face": "(110)", "cells_in_the_ending": 1, "outer_planes_before_relaxing": "Ge₂, Ge₂ at 2.0 Å", "hse06_gap_eV": 0.67, "r2scan_rvv10_gap_without_spin_orbit_coupling_eV": 0.44, "spin_orbit_coupling_included": true, "bare_ionisation_energy_eV": 4.68, "bare_electron_affinity_eV": 4.01}, "film": {"formula": "CsS", "space_group": "Immm", "lattice_lengths_A": [5.132, 7.331, 8.886], "face": "(011)", "cells_in_the_ending": 1, "outer_planes_before_relaxing": "Cs, S at 0.5 Å, S at 2.1 Å, Cs at 2.7 Å", "on_the_relaxed_bare_face": "each element's outermost atom lies at a depth of 0.0 Å for Cs and 0.5 Å for S", "note": "The lattice lengths are the unstrained crystal's, and the bare levels the strained film's.", "hse06_gap_eV": 2.7, "r2scan_rvv10_gap_without_spin_orbit_coupling_eV": 1.91, "spin_orbit_coupling_included": true, "bare_ionisation_energy_eV": 3.4, "bare_electron_affinity_eV": 0.7}, "fit": "3 cells of CsS(011) on 4 of Ge(110), with [3-11] along [1-1-1], in 90.5 Å² and 144 atoms; the film is strained by +4.0% and −1.8% in the plane and −0.5% along its normal", "values": {"valence_offset_eV": -0.91, "conduction_offset_eV": 1.13, "work_of_separation_J_per_m2": 0.44, "shortest_distance_across_A": 2.61, "interface_dipole_eV": -2.18, "alignment": "straddling (type I), with the lower conduction edge in Ge and the higher valence edge in Ge"}, "standard_errors": {}, "definitions": {"valence_offset_eV": "The film's valence edge less the substrate's.", "conduction_offset_eV": "The film's conduction edge less the substrate's.", "work_of_separation_J_per_m2": "The energy to part the interface into two relaxed slabs, with the film still strained.", "shortest_distance_across_A": "The shortest distance between an atom of the substrate and one of the film.", "interface_dipole_eV": "How far joining raises the film's levels against the substrate's, from where a common vacuum level puts them."}, "search": ["the learned potential PET-MAD, with D3's dispersion, relaxed 32 placings, and has a work of separation of 0.49 J/m² for this one", "Ge ends, before relaxing and in one cell of its face, in Ge₂, Ge₂ at 2.0 Å", "CsS ends, before relaxing and in one cell of its face, in Cs, S at 0.5 Å, S at 2.1 Å, Cs at 2.7 Å", "the far face of Ge, away from the interface, is capped with hydrogen, which the count of atoms includes"], "other_endings": [], "bonding": "shortest distance across 2.61 Å (S–Ge, the film's atom first); contacts within 1.17 times their covalent radii and 0.7 Å of both atoms' shortest: S–Ge 2.2 per nm² at 2.61 Å, Cs–Ge 8.8 per nm² at 3.37–3.94 Å", "structure": {"cell_A": [[8.002, 5.658, 0.0], [-8.002, 5.658, 0.0], [0.0, 0.0, 56.0]], "symbols": "Ge Ge Ge Ge Ge Ge Ge Ge Ge Ge Ge Ge Ge Ge Ge Ge Ge Ge Ge Ge Ge Ge H H Ge Ge Ge Ge Ge Ge Ge Ge Ge Ge Ge Ge Ge Ge Ge Ge Ge Ge Ge Ge Ge Ge H H Ge Ge Ge Ge Ge Ge Ge Ge Ge Ge Ge Ge Ge Ge Ge Ge Ge Ge Ge Ge Ge Ge H H Ge Ge Ge Ge Ge Ge Ge Ge Ge Ge Ge Ge Ge Ge Ge Ge Ge Ge Ge Ge Ge Ge H H Cs S S Cs Cs S S Cs Cs S S Cs Cs S S Cs Cs S S Cs Cs S S Cs Cs S S Cs Cs S S Cs Cs S S Cs Cs S S Cs Cs S S Cs Cs S S Cs", "substrate_atoms": 96, "positions_from_the_learned_potential_A": [[-2.0, 9.89, 7.81], [4.0, 2.85, 7.81], [-4.0, 7.08, 9.78], [-2.0, 5.66, 9.78], [6.0, 4.25, 11.78], [-4.0, 8.49, 11.78], [-4.0, 7.07, 13.78], [6.0, 5.66, 13.78], [-2.0, 9.9, 15.78], [4.0, 2.83, 15.78], [-4.0, 7.07, 17.78], [-2.0, 5.66, 17.78], [-2.0, 9.9, 19.78], [4.0, 2.83, 19.78], [-4.0, 7.07, 21.78], [6.0, 5.66, 21.78], [6.0, 4.26, 23.83], [4.0, 2.85, 23.78], [-4.01, 7.19, 25.86], [-2.0, 5.8, 25.65], [-1.93, 9.54, 27.79], [-4.0, 8.16, 28.15], [6.0, 5.14, 6.56], [-3.99, 7.6, 6.56], [2.0, 4.23, 7.81], [0.0, 2.85, 7.81], [0.0, 1.42, 9.78], [-6.0, 5.66, 9.78], [2.0, 4.25, 11.78], [0.0, 2.83, 11.78], [0.0, 1.41, 13.78], [2.0, 5.66, 13.78], [2.0, 4.24, 15.78], [0.0, 2.83, 15.78], [0.0, 1.41, 17.78], [-6.0, 5.66, 17.78], [2.0, 4.24, 19.78], [0.0, 2.83, 19.78], [-0.0, 1.41, 21.78], [2.0, 5.66, 21.78], [1.99, 4.26, 23.83], [-0.02, 2.83, 23.78], [-0.07, 1.43, 25.79], [-6.01, 5.8, 25.65], [1.91, 3.89, 27.8], [-0.18, 2.56, 27.98], [2.0, 5.14, 6.56], [0.01, 1.94, 6.56], [2.0, 9.89, 7.81], [0.0, 8.51, 7.81], [0.0, 7.08, 9.78], [2.0, 5.66, 9.78], [-6.0, 4.25, 11.78], [0.0, 8.49, 11.78], [-0.0, 7.07, 13.78], [-6.0, 5.66, 13.78], [2.0, 9.9, 15.78], [0.0, 8.49, 15.78], [-0.0, 7.07, 17.78], [2.0, 5.66, 17.78], [2.0, 9.9, 19.78], [0.0, 8.49, 19.78], [-0.0, 7.07, 21.78], [-6.0, 5.66, 21.78], [-5.97, 4.23, 23.76], [0.01, 8.49, 23.78], [0.07, 7.09, 25.8], [2.01, 5.6, 25.92], [1.97, 9.58, 27.12], [0.18, 8.23, 27.99], [-6.0, 5.14, 6.56], [0.01, 7.6, 6.56], [-2.0, 4.23, 7.81], [-4.0, 2.85, 7.81], [4.0, 7.08, 9.78], [6.0, 5.66, 9.78], [-2.0, 4.25, 11.78], [-4.0, 2.83, 11.78], [4.0, 7.07, 13.78], [-2.0, 5.66, 13.78], [-2.0, 4.24, 15.78], [-4.0, 2.83, 15.78], [4.0, 7.07, 17.78], [6.0, 5.66, 17.78], [-2.0, 4.24, 19.78], [-4.0, 2.83, 19.78], [4.0, 7.07, 21.78], [-2.0, 5.66, 21.78], [-2.03, 4.23, 23.76], [4.0, 8.41, 23.84], [4.0, 7.08, 25.97], [5.99, 5.59, 25.92], [-1.97, 3.92, 27.12], [-4.0, 3.0, 27.98], [-2.0, 5.14, 6.56], [4.01, 7.6, 6.56], [4.03, 5.31, 49.44], [-1.31, 1.82, 48.94], [6.69, 6.12, 47.32], [-1.31, 8.34, 46.81], [6.71, 6.39, 43.83], [-1.3, 8.64, 43.25], [4.04, 7.16, 41.75], [4.04, 3.76, 41.17], [4.04, 7.46, 38.21], [4.04, 4.06, 37.63], [-3.96, 8.23, 36.12], [6.7, 4.83, 35.54], [4.01, 2.87, 32.36], [6.58, 5.17, 32.0], [-1.14, 9.62, 30.27], [4.01, 5.96, 29.98], [-6.64, 5.31, 49.44], [-3.98, 7.48, 48.94], [-3.98, 6.12, 47.32], [4.03, 8.34, 46.81], [-3.96, 6.39, 43.83], [-3.96, 2.99, 43.25], [1.37, 1.5, 41.75], [1.37, 9.42, 41.17], [1.37, 1.8, 38.21], [1.37, 9.72, 37.63], [1.37, 8.23, 36.12], [-3.97, 4.83, 35.54], [1.3, 8.57, 32.55], [-4.01, 5.08, 32.29], [-4.01, 3.69, 30.66], [-6.44, 5.98, 30.04], [-1.31, 5.31, 49.44], [1.36, 7.48, 48.94], [1.35, 6.12, 47.32], [1.36, 2.68, 46.81], [1.37, 6.39, 43.83], [1.37, 2.99, 43.25], [-1.3, 7.16, 41.75], [-1.3, 3.76, 41.17], [-1.3, 7.46, 38.21], [-1.3, 4.06, 37.63], [-1.3, 2.58, 36.12], [1.37, 4.83, 35.54], [-1.29, 2.91, 32.54], [1.42, 5.17, 31.99], [1.14, 3.98, 30.26], [-1.57, 5.98, 30.03]], "relaxed_positions_A": [[-2.0, 9.89, 7.81], [4.0, 2.85, 7.81], [-4.0, 7.08, 9.78], [-2.0, 5.66, 9.78], [6.0, 4.25, 11.78], [-4.0, 8.49, 11.78], [-4.0, 7.07, 13.78], [6.0, 5.66, 13.78], [-2.0, 9.9, 15.78], [4.0, 2.83, 15.78], [-4.0, 7.07, 17.78], [-2.0, 5.66, 17.78], [-2.0, 9.9, 19.78], [4.0, 2.83, 19.78], [-4.0, 7.07, 21.78], [6.0, 5.66, 21.78], [6.01, 4.23, 23.8], [4.0, 2.84, 23.78], [-4.0, 7.22, 25.85], [-1.99, 5.83, 25.71], [-1.91, 9.54, 27.76], [-4.0, 8.21, 28.15], [6.0, 5.14, 6.56], [-3.99, 7.6, 6.56], [2.0, 4.23, 7.81], [0.0, 2.85, 7.81], [0.0, 1.42, 9.78], [-6.0, 5.66, 9.78], [2.0, 4.25, 11.78], [0.0, 2.83, 11.78], [0.0, 1.41, 13.78], [2.0, 5.66, 13.78], [2.0, 4.24, 15.78], [0.0, 2.83, 15.78], [0.0, 1.41, 17.78], [-6.0, 5.66, 17.78], [2.0, 4.24, 19.78], [0.0, 2.83, 19.78], [0.0, 1.41, 21.78], [2.0, 5.66, 21.78], [1.99, 4.23, 23.8], [-0.02, 2.84, 23.77], [-0.08, 1.45, 25.76], [-6.01, 5.83, 25.71], [1.91, 3.88, 27.76], [-0.2, 2.55, 28.0], [2.0, 5.14, 6.56], [0.01, 1.94, 6.56], [2.0, 9.89, 7.81], [0.0, 8.51, 7.81], [0.0, 7.08, 9.78], [2.0, 5.66, 9.78], [-6.0, 4.25, 11.78], [0.0, 8.49, 11.78], [0.0, 7.07, 13.78], [-6.0, 5.66, 13.78], [2.0, 9.9, 15.78], [0.0, 8.49, 15.78], [0.0, 7.07, 17.78], [2.0, 5.66, 17.78], [2.0, 9.9, 19.78], [0.0, 8.49, 19.78], [0.0, 7.07, 21.78], [-6.0, 5.66, 21.78], [-5.98, 4.23, 23.78], [0.02, 8.49, 23.77], [0.08, 7.11, 25.76], [1.97, 5.56, 25.88], [1.97, 9.56, 27.1], [0.2, 8.2, 28.0], [-6.0, 5.14, 6.56], [0.01, 7.6, 6.56], [-2.0, 4.23, 7.81], [-4.0, 2.85, 7.81], [4.0, 7.08, 9.78], [6.0, 5.66, 9.78], [-2.0, 4.25, 11.78], [-4.0, 2.83, 11.78], [4.0, 7.07, 13.78], [-2.0, 5.66, 13.78], [-2.0, 4.24, 15.78], [-4.0, 2.83, 15.78], [4.0, 7.07, 17.78], [6.0, 5.66, 17.78], [-2.0, 4.24, 19.78], [-4.0, 2.83, 19.78], [4.0, 7.07, 21.78], [-2.0, 5.66, 21.78], [-2.03, 4.23, 23.78], [4.0, 8.42, 23.82], [4.0, 6.95, 25.81], [6.03, 5.56, 25.88], [-1.97, 3.91, 27.1], [-4.0, 2.84, 27.75], [-2.0, 5.14, 6.56], [4.01, 7.6, 6.56], [4.02, 5.36, 49.46], [-1.32, 1.88, 48.96], [6.68, 6.18, 47.33], [-1.32, 8.4, 46.83], [6.69, 6.44, 43.85], [-1.31, 8.7, 43.27], [4.03, 7.21, 41.77], [4.02, 3.81, 41.19], [4.03, 7.51, 38.22], [4.03, 4.11, 37.65], [-3.98, 8.29, 36.14], [6.69, 4.89, 35.56], [4.0, 2.9, 32.41], [6.61, 5.18, 31.99], [-1.18, 9.64, 30.26], [4.0, 6.02, 30.02], [-6.65, 5.36, 49.46], [-3.99, 7.53, 48.96], [-3.99, 6.18, 47.33], [4.02, 8.4, 46.83], [-3.97, 6.44, 43.85], [-3.97, 3.04, 43.27], [1.36, 1.56, 41.77], [1.36, 9.47, 41.19], [1.36, 1.86, 38.22], [1.36, 9.77, 37.65], [1.36, 8.29, 36.14], [-3.98, 4.89, 35.56], [1.31, 8.59, 32.56], [-4.0, 5.09, 32.34], [-4.0, 3.8, 30.64], [-6.45, 6.0, 30.07], [-1.32, 5.36, 49.46], [1.35, 7.53, 48.96], [1.34, 6.18, 47.33], [1.35, 2.74, 46.83], [1.36, 6.44, 43.85], [1.36, 3.04, 43.27], [-1.31, 7.21, 41.77], [-1.31, 3.81, 41.19], [-1.31, 7.51, 38.22], [-1.31, 4.11, 37.65], [-1.31, 2.63, 36.14], [1.36, 4.89, 35.56], [-1.31, 2.93, 32.55], [1.4, 5.18, 31.99], [1.18, 3.99, 30.26], [-1.56, 6.0, 30.07]], "largest_force_eV_per_A": 0.03}, "notes_on_the_results": {"warnings": ["The calculated cell of CsS differs in shape from its measured one by over 5%, so the fit and the strains may not be the real crystal's."]}, "run_times": ["structure search with the learned potential PET-MAD and D3 (144 atoms): 159 s on 16 vCPUs (Intel Xeon).", "r²SCAN+rVV10 potentials and edges of a bulk crystal in our DFT code, 2 runs (2 to 4 atoms): 3 to 5 s each on 16 vCPUs (AMD EPYC).", "HSE06 band edges of a bulk crystal in our DFT code, 2 runs (2 to 4 atoms): 4 to 7 s each on 16 vCPUs (AMD EPYC).", "r²SCAN+rVV10 relaxation of a slab in our DFT code, 3 runs (48 to 144 atoms): 25 to 230 s each on 16 vCPUs (AMD EPYC, Intel Xeon).", "r²SCAN+rVV10 single point of a slab in our DFT code, 3 runs (48 to 144 atoms): 12 to 223 s each on 16 vCPUs (AMD EPYC, Intel Xeon)."]}